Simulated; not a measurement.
{"title": "On bare anatase TiO₂(101), CF₄ hands one F to one Ti atom, while the rest of it bonds to an O atom", "sort": "barrier of a ligand's transfer to an oxide", "process": "A model of a step in thermal atomic layer etching. Materials and reagents are varied systematically, so this pair needn't be a known or workable etch.", "equation": "O* + CF₄ → O–CF₃* + F*", "notation": "A star marks what is bound to the surface. Each gas is the one written molecule, though some would condense or form dimers, as those of Al and Ga do strongly.", "surface": "bare anatase TiO₂(101). The reacting atom is one of the top Ti atoms, chosen for its low coordination. It starts with 5 O as neighbours. Only paths that hand the ligand to that atom were searched.", "series": [{"series": "On oxides, CF₄ hands one F to a metal atom, while the rest of it bonds to an O atom", "what_changes": "the surface", "here": "bare anatase TiO₂(101)"}, {"series": "On bare anatase TiO₂(101), a reagent hands one F to one Ti atom, while the rest of it bonds to an O atom", "what_changes": "the reagent", "here": "CF₄"}, {"series": "On bare anatase TiO₂(101), MF₄ hands one F to one Ti atom, while the rest of it bonds to an O atom", "what_changes": "the central atom M", "here": "C"}], "method": {"slab": "The slab was cut from the bulk crystal, with 4 corrugated layers, of which the lowest is held. Its back is bare and relaxed. For this record DFT relaxed all but the 48 held atoms of the slab's 192 (Ti₆₄O₁₂₈), in a periodic cell of 12.73 by 12.73 Å at 107° (1.55 nm²) that is 30 Å high.", "dft": "Plane-wave PAW DFT, with a cutoff of 570 eV (around which the plane waves fade out), the Γ point alone, Gaussian smearing of 0.02 eV and a dipole correction. Each gas is one molecule in a box, at the same cutoff. Structures were converged on r²SCAN+rVV10's own forces, to 0.03 eV/Å unless a doubt says otherwise, by our optimiser, in which a learned potential only chooses the next point. Each energy is then a single point with a search for lower electronic states, magnetic ones included. The values in HSE06-D3(BJ), rev-vdW-DF2, RPBE and ωB97M-V are such single points on r²SCAN+rVV10's structures, and not those methods' own minima or saddles. RPBE has no dispersion term, so can put a state that dispersion binds, as it does a large adsorbed molecule, far too high.", "search": "Paths were searched with the potential PET-MAD (PET-MAD-S 1.6, learned from r²SCAN without spin), with D3(BJ) added. From 32 choices of reacting atoms it relaxed 222 poses with the bonds half made, tried to climb from 10 of them to saddles, and drove the bonds from 20 other starts, and found 23 paths, repeats included. The choices were of these sorts: C goes to a bridging O of the same Ti atom; C goes to a bridging O that isn't bonded to that Ti atom. 3 of the lowest paths were then tried in DFT. The record gives one that runs downhill from the gas if there is one, and otherwise the lowest, preferring those without side reactions. Each saddle has a negative curvature in DFT, and was followed down on both sides. A lower path, or another reaction altogether, may exist. Any barrier between the gas and the path's start wasn't searched for in DFT.", "zero_point_terms": "They are harmonic, from the vibrations of 12 atoms at and around the reacting bonds, with all the others held.", "warnings": "The optimiser's points go through the program's interface for dynamics, which can warn of a trajectory's energy whenever the search jumps to an unrelated structure. A real change of electronic state at a given structure shows against its single point, and is then listed as a doubt."}, "known_errors": ["This sort of step hasn't been checked against measurements on surfaces.", "A search with twice the effort and another seed led DFT to a highest saddle or a product over 0.1 eV lower in 8 of 28 repeated cases (by up to 1.19 eV), and to another sort of outcome in 3. On bare oxides alone, it found a lower one in 4 of 7. A finer k-mesh changed 14 cases' energies by 0.003 eV on average (0.4% of their mean size), and by at most 0.01.", "Molecules and crystals passed our check of the changes between like cases, against measured or tabulated enthalpies, which include the vibrations that these energies lack. r²SCAN+rVV10's mean errors, with their shares of the enthalpies' mean size, were 0.17 eV (5%) for 19 sublimations of halides, 0.10 eV (9%) for 13 gaseous dimers and adducts, 0.31 eV (33%) for 9 gas reactions that each exchange two to four F for Cl (half of it from InF₃ alone) and 0.33 eV (35%) for 4 reactions that form gaseous acetylacetonates. In the first two groups its values mostly lie above the enthalpies. On r²SCAN+rVV10's structures the four shares were 4, 8, 50 and 52% in HSE06-D3(BJ); 11, 10, 39 and 46% in rev-vdW-DF2; 43, 42, 41 and 53% in RPBE; 4, 5, 35 and 24% in ωB97M-V.", "Energies are electronic ones, extrapolated to no smearing, with no zero-point, thermal or entropy terms and no spin–orbit coupling. They hold for this slab and coverage, and the slab's size wasn't varied for this case.", "Products in which the halogen has also taken the site of one of the surface's O weren't sought, so the series leave out the few that turned up. "], "reacting_bonds": {"site_and_mechanism": "C goes to a bridging O of the same Ti atom", "bonds_to_form": ["F195–Ti181", "C193–O189"], "bonds_to_break": ["C193–F195"], "bonds_free_to_break_or_stay": ["O189–Ti181"]}, "outcome": "One saddle was found on the path.", "values": [{"quantity": "barrier", "definition": "The energy of the saddle less that of the path's start.", "eV": {"r²SCAN+rVV10": 2.38, "HSE06-D3(BJ)": 2.66, "rev-vdW-DF2": 2.25, "RPBE": 2.52, "ωB97M-V": 2.64}, "agreement": "The slab's 4 methods with dispersion span 0.41 eV, or 17% of r²SCAN+rVV10's value.", "zero_point_term_to_add_eV": {"r²SCAN+rVV10": -0.05}}, {"quantity": "saddle's energy from the gas", "definition": "The energy of the saddle less that of the reactants apart. It's negative where the saddle lies below the gas's level.", "eV": {"r²SCAN+rVV10": 2.06, "HSE06-D3(BJ)": 2.43, "rev-vdW-DF2": 2.06, "RPBE": 2.7, "ωB97M-V": 2.34}, "agreement": "The slab's 4 methods with dispersion agree on the sign, and span 0.37 eV, or 18% of r²SCAN+rVV10's value. RPBE, without dispersion, has the same sign as r²SCAN+rVV10.", "zero_point_term_to_add_eV": {"r²SCAN+rVV10": -0.03}}, {"quantity": "reverse barrier", "definition": "The energy of the saddle less that of the path's end.", "eV": {"r²SCAN+rVV10": 3.43, "HSE06-D3(BJ)": 3.63, "rev-vdW-DF2": 3.19, "RPBE": 3.1, "ωB97M-V": 3.69}, "agreement": "The slab's 4 methods with dispersion span 0.50 eV, or 15% of r²SCAN+rVV10's value.", "zero_point_term_to_add_eV": {"r²SCAN+rVV10": -0.04}}, {"quantity": "largest rise", "definition": "Each method's own largest rise from one state to a later one, between the reactants and the products, among the states that it calculated. In r²SCAN+rVV10 it's from the path's start to the saddle.", "eV": {"r²SCAN+rVV10": 2.38, "HSE06-D3(BJ)": 2.66, "rev-vdW-DF2": 2.25, "RPBE": 2.7, "ωB97M-V": 2.64}, "agreement": "The slab's 4 methods with dispersion span 0.41 eV, or 17% of r²SCAN+rVV10's value.", "zero_point_term_to_add_eV": {"r²SCAN+rVV10": -0.05}}, {"quantity": "adsorption energy", "definition": "The energy of the path's start less that of the reactants apart. It's negative where the gas binds, before it reacts. Only places near the reacting sites were searched.", "eV": {"r²SCAN+rVV10": -0.32, "HSE06-D3(BJ)": -0.22, "rev-vdW-DF2": -0.19, "RPBE": 0.18, "ωB97M-V": -0.3}, "agreement": "The slab's 4 methods with dispersion agree on the sign, and span 0.13 eV, or 41% of r²SCAN+rVV10's value. RPBE, without dispersion, has the opposite sign to r²SCAN+rVV10.", "zero_point_term_to_add_eV": {"r²SCAN+rVV10": 0.02}}, {"quantity": "reaction energy", "definition": "The energy of the path's end less that of the reactants apart. It's negative where the step releases energy. The product is the minimum in which this path ends, and may not be the lowest.", "eV": {"r²SCAN+rVV10": -1.36, "HSE06-D3(BJ)": -1.2, "rev-vdW-DF2": -1.13, "RPBE": -0.41, "ωB97M-V": -1.35}, "agreement": "The slab's 4 methods with dispersion agree on the sign, and span 0.23 eV, or 17% of r²SCAN+rVV10's value. RPBE, without dispersion, has the same sign as r²SCAN+rVV10.", "zero_point_term_to_add_eV": {"r²SCAN+rVV10": 0.02}}], "rate_constants": {"about": "log₁₀ of rates in s⁻¹ over one saddle at one site, by harmonic transition-state theory. Each takes its method's energies, and r²SCAN+rVV10's quantum vibrations of the atoms that the zero-point terms cover, with those under 50 cm⁻¹ raised to that. The spread is that of the methods with dispersion. It isn't the whole error, since tunnelling, other paths, anharmonic motion and the other atoms' entropy are left out. None is given where a barrier is too low for the theory, or from a molecule that the method binds by under 3kT. They haven't been checked against measurements, and aren't rates of growth or etching.", "tables": [{"of": "From the gas over the saddle. It's for a free site and an ideal gas at 1 Torr, and holds while adsorbed molecules mostly desorb again. None is given where they would mostly fill the site.", "rates": [{"celsius": 150, "log10_per_second": {"r²SCAN+rVV10": -22.6, "HSE06-D3(BJ)": -27.0, "rev-vdW-DF2": -22.6, "RPBE": -30.2, "ωB97M-V": -25.9}, "spread_in_decades": 4.4}, {"celsius": 250, "log10_per_second": {"r²SCAN+rVV10": -17.8, "HSE06-D3(BJ)": -21.4, "rev-vdW-DF2": -17.8, "RPBE": -23.9, "ωB97M-V": -20.5}, "spread_in_decades": 3.6}, {"celsius": 350, "log10_per_second": {"r²SCAN+rVV10": -14.5, "HSE06-D3(BJ)": -17.5, "rev-vdW-DF2": -14.5, "RPBE": -19.7, "ωB97M-V": -16.8}, "spread_in_decades": 3.0}]}, {"of": "From the path's start over the saddle. The molecule can desorb instead, so this doesn't rank gases by how readily they react.", "rates": [{"celsius": 150, "log10_per_second": {"r²SCAN+rVV10": -15.7, "HSE06-D3(BJ)": -19.0, "rev-vdW-DF2": -14.2, "RPBE": null, "ωB97M-V": -18.8}, "spread_in_decades": 4.8}, {"celsius": 250, "log10_per_second": {"r²SCAN+rVV10": -10.4, "HSE06-D3(BJ)": -13.0, "rev-vdW-DF2": -9.2, "RPBE": null, "ωB97M-V": -12.8}, "spread_in_decades": 3.8}, {"celsius": 350, "log10_per_second": {"r²SCAN+rVV10": -6.7, "HSE06-D3(BJ)": -9.0, "rev-vdW-DF2": -5.7, "RPBE": null, "ωB97M-V": -8.8}, "spread_in_decades": 3.3}]}, {"of": "Backwards from the path's end over the saddle.", "rates": [{"celsius": 150, "log10_per_second": {"r²SCAN+rVV10": -27.3, "HSE06-D3(BJ)": -29.7, "rev-vdW-DF2": -24.4, "RPBE": -23.5, "ωB97M-V": -30.4}, "spread_in_decades": 6.0}, {"celsius": 250, "log10_per_second": {"r²SCAN+rVV10": -19.5, "HSE06-D3(BJ)": -21.5, "rev-vdW-DF2": -17.2, "RPBE": -16.4, "ωB97M-V": -22.0}, "spread_in_decades": 4.8}, {"celsius": 350, "log10_per_second": {"r²SCAN+rVV10": -14.2, "HSE06-D3(BJ)": -15.9, "rev-vdW-DF2": -12.3, "RPBE": -11.6, "ωB97M-V": -16.3}, "spread_in_decades": 4.0}]}]}, "notes": ["A separate search over sites and conformers found no product of this equation alone that lies more than 0.05 eV below this path's."], "states": {"about": "All of these are r²SCAN+rVV10's, unless a key names another method. An atom's number is its place in the cell, and a bonded neighbour is any atom within about 1.3 times the sum of the covalent radii, which at a saddle can be a mere contact. Energies count from the surface before the step, with any arriving gas far away. An imaginary wavenumber is from DFT's curvature along a direction that the optimiser's model gave, so its size is a lower limit. Stiff vibrations are the harmonic ones above 1300 cm⁻¹, of the atoms around the reacting bonds alone. A slab's gap and edges are those of the whole thin slab at its k-points, surface states and underside included, so they aren't the material's own. Where a molecule has no bound empty level, its LUMO is a state of its box. The dipole is the whole cell's, and is positive where its positive end is on top.", "in_order": [{"state": "the surface before the step", "is": "a minimum", "lengths_Å": {"O189–Ti181": 1.82}, "bonded_neighbours_Å": {"Ti181": "O149 1.77, O189 1.82, O173 1.97, O175 1.97, O164 2.03", "O189": "Ti181 1.82, Ti157 1.84"}, "bader_charges_e": {"Ti181": 2.29, "O189": -1.04}, "gap_eV": {"r²SCAN+rVV10": 2.84, "HSE06-D3(BJ)": 3.98}, "band_edges_from_the_vacuum_eV": {"r²SCAN+rVV10": {"highest_filled": -7.83, "lowest_empty": -4.99}, "HSE06-D3(BJ)": {"highest_filled": -8.55, "lowest_empty": -4.58}}, "dipole_e_Å": 0.01}, {"state": "the arriving gas", "is": "a molecule of CF₄", "lengths_Å": {"C193–F195": 1.32}, "bonded_neighbours_Å": {"C193": "F197 1.32, F196 1.32, F195 1.32, F194 1.32", "F195": "C193 1.32"}, "bader_charges_e": {"C193": 2.66, "F195": -0.66}, "homo_lumo_gap_eV": {"r²SCAN+rVV10": 10.79, "HSE06-D3(BJ)": 11.87}}, {"state": "the path's start", "is": "a minimum", "energy_eV": -0.32, "lengths_Å": {"F195–Ti181": 2.51, "C193–O189": 3.17, "C193–F195": 1.35, "O189–Ti181": 1.83}, "bonded_neighbours_Å": {"Ti181": "O149 1.78, O189 1.83, O175 1.97, O173 1.97, O164 2.03, F195 2.51", "O189": "Ti181 1.83, Ti157 1.84", "C193": "F194 1.31, F197 1.31, F196 1.32, F195 1.35", "F195": "C193 1.35, Ti181 2.51"}, "bader_charges_e": {"Ti181": 2.31, "O189": -1.04, "C193": 2.66, "F195": -0.68, "sum over the atoms from the gas": -0.01}, "gap_eV": {"r²SCAN+rVV10": 2.84, "HSE06-D3(BJ)": 3.98}, "dipole_e_Å": 0.15}, {"state": "the saddle", "is": "a saddle", "energy_eV": 2.06, "lengths_Å": {"F195–Ti181": 1.94, "C193–O189": 2.14, "C193–F195": 2.03, "O189–Ti181": 1.92}, "angles_deg": {"C193–F195–Ti181": 110, "O189–Ti181–F195": 75, "F195–C193–O189": 68, "Ti181–O189–C193": 107}, "imaginary_wavenumber_per_cm": 355, "stiff_vibrations_per_cm": [1302, 1428], "bonded_neighbours_Å": {"Ti181": "O149 1.88, O189 1.92, O175 1.97, O173 1.97, O164 1.98, F195 1.94", "O189": "Ti157 1.84, Ti181 1.92", "C193": "F197 1.27, F196 1.29, F194 1.29", "F195": "Ti181 1.94"}, "bader_charges_e": {"Ti181": 2.38, "O189": -1.05, "C193": 2.5, "F195": -0.63, "sum over the atoms from the gas": -0.05}, "gap_eV": {"r²SCAN+rVV10": 2.44, "HSE06-D3(BJ)": 3.51}, "dipole_e_Å": 0.47}, {"state": "the path's end", "is": "a minimum", "energy_eV": -1.36, "lengths_Å": {"F195–Ti181": 1.77, "C193–O189": 1.32, "C193–F195": 3.11, "O189–Ti181": 2.14}, "bonded_neighbours_Å": {"Ti181": "F195 1.77, O164 1.90, O175 1.96, O173 1.97, O149 2.03, O189 2.14", "O189": "C193 1.32, Ti157 2.07, Ti181 2.14", "C193": "F196 1.32, F197 1.36, F194 1.37, O189 1.32", "F195": "Ti181 1.77"}, "bader_charges_e": {"Ti181": 2.4, "O189": -1.28, "C193": 2.54, "F195": -0.6, "sum over the atoms from the gas": -0.07}, "gap_eV": {"r²SCAN+rVV10": 2.84, "HSE06-D3(BJ)": 3.98}, "dipole_e_Å": -0.38}]}, "structures": {"about": "Positions in Å of the reacting groups and the atoms that hold them, with the vacuum along +z. The minima and saddles are r²SCAN+rVV10's. The slab is periodic in its plane, so two bonded atoms may be printed a cell apart.", "the path's start": "O149 4.03 8.75 16.44; Ti157 2.56 9.84 17.40; O164 6.37 7.03 17.39; O173 4.07 6.37 18.12; O175 6.32 9.42 18.12; Ti181 4.79 8.19 17.94; O189 3.50 9.14 18.81; C193 4.86 7.93 21.41; F194 4.80 9.23 21.54; F195 5.55 7.64 20.27; F196 5.51 7.40 22.42; F197 3.66 7.41 21.32", "the saddle": "O149 4.00 8.78 16.51; Ti157 2.54 9.85 17.37; O164 6.34 7.05 17.40; O173 4.04 6.35 18.07; O175 6.32 9.45 18.07; Ti181 4.84 8.15 18.07; O189 3.42 9.19 18.85; C193 3.62 9.01 20.96; F194 3.12 10.20 20.93; F195 5.07 7.98 19.98; F196 4.50 8.97 21.91; F197 2.79 8.04 20.96", "the path's end": "O149 3.93 8.82 16.59; Ti157 2.47 9.90 17.19; O164 6.29 7.09 17.37; O173 4.00 6.37 18.06; O175 6.30 9.48 18.07; Ti181 4.92 8.10 18.21; O189 3.35 9.33 18.98; C193 2.89 9.74 20.16; F194 2.85 11.10 20.23; F195 5.31 7.79 19.90; F196 3.62 9.33 21.18; F197 1.62 9.31 20.37"}, "run_times": ["search for a molecule's low forms with the learned potential OrbMol-v2 (5 atoms): 15 s on 8 vCPUs (AMD EPYC).", "search for the step's paths with the learned potential PET-MAD and D3(BJ) (197 atoms): 8,484 s on 16 vCPUs (AMD EPYC).", "r²SCAN+rVV10 relaxation, with the learned potential PET-MAD choosing the steps, 9 runs (192 to 197 atoms): 92 to 230 s each on 16 vCPUs (AMD EPYC, Intel Xeon, Intel Xeon 6975P-C).", "r²SCAN+rVV10 single point, with a search for lower electronic states, 12 runs (192 to 197 atoms): 175 to 444 s each on 16 vCPUs (AMD EPYC, AMD EPYC 9755, Intel Xeon, Intel Xeon 6975P-C).", "r²SCAN+rVV10 relaxation of a molecule in the DFT code, with the learned potential PET-MAD choosing the steps (5 atoms): 14 s on 8 vCPUs (AMD EPYC).", "r²SCAN+rVV10 single point of a molecule in the DFT code, with a search for lower electronic states (5 atoms): 13 s on 8 vCPUs (AMD EPYC).", "r²SCAN+rVV10 search for saddles and their ends in the DFT code, with the learned potential PET-MAD choosing the steps (197 atoms): 1,719 s on 16 vCPUs (AMD EPYC).", "search for the lowest product with the learned potential PET-MAD and D3(BJ) (197 atoms): 800 s on 16 vCPUs (AMD EPYC).", "rev-vdW-DF2 single point of a molecule in the DFT code, with a search for lower electronic states (5 atoms): 12 s on 8 vCPUs (AMD EPYC).", "RPBE single point of a molecule in the DFT code, with a search for lower electronic states (5 atoms): 7 s on 8 vCPUs (AMD EPYC).", "HSE06-D3(BJ) single point of a molecule in the DFT code, with a search for lower electronic states (5 atoms): 15 s on 8 vCPUs (AMD EPYC).", "ωB97M-V single point of a molecule in the DFT code, with a search for lower electronic states (5 atoms): 33 s on 8 vCPUs (AMD EPYC).", "rev-vdW-DF2 single point, with a search for lower electronic states (192 atoms): 76 s on 16 vCPUs (AMD EPYC).", "RPBE single point, with a search for lower electronic states (192 atoms): 65 s on 16 vCPUs (AMD EPYC).", "HSE06-D3(BJ) single point, with a search for lower electronic states (192 atoms): 24 s on one H200.", "ωB97M-V single point, with a search for lower electronic states (192 atoms): 51 s on one H200.", "rev-vdW-DF2 single points on 3 structures in the DFT code, with a search for lower electronic states (197 atoms): 369 s on 16 vCPUs (AMD EPYC).", "RPBE single points on 3 structures in the DFT code, with a search for lower electronic states (197 atoms): 404 s on 16 vCPUs (Intel Xeon 6975P-C).", "HSE06-D3(BJ) single points on 3 structures in the DFT code, with a search for lower electronic states (197 atoms): 78 s on one H100.", "ωB97M-V single points on 3 structures in the DFT code, with a search for lower electronic states (197 atoms): 205 s on one H100.", "r²SCAN+rVV10 force constants by finite differences in the DFT code, 4 runs (192 to 197 atoms): 585 to 2,229 s each on 16 vCPUs (AMD EPYC, Intel Xeon 6975P-C).", "r²SCAN+rVV10 force constants by finite differences in the DFT code (5 atoms): 62 s on 8 vCPUs (AMD EPYC)."]}